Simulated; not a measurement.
{"formula": "Y2Rh4Zn2B", "space_group": "I4/mmm", "property": "plasma frequency and Fermi velocity", "method": {"name": "r²SCAN", "program": "The DFT code and BoltzTraP2 26.3.1", "known_error": "In our tests on 28 metals, its plasma frequencies missed the measured ones by 13% in the median and were mostly too high, most of all in the magnets Fe and FeSn, at 1.7 and 2.6 times the measured."}, "notes": ["BoltzTraP2 interpolated the bands from 150 irreducible k-points. The sums over the Fermi surface are at 300 K, without spin–orbit coupling. The plasma frequency is Drude's, unscreened. All electrons are taken to have one mean free path λ, which isn't calculated. Correlations that make electrons heavier are left out."], "structure": {"cell": {"a": 6.026, "c": 7.689}, "sites": [["Y", "4d", 0, 0.5, 0.25], ["Rh", "8h", 0.2456, 0.2456, 0], ["Zn", "4e", 0, 0, 0.2989], ["B", "2a", 0, 0, 0]], "relaxed_in": "r²SCAN", "starting_structure": "a calculated one from the Alexandria database"}, "values": {"plasma_frequency_eV": 4.11, "rms_fermi_velocity_1e5_m_per_s": 4.77, "resistivity_times_mean_free_path_1e-16_ohm_m2": 15.2, "lowest_plasma_frequency_eV": 3.96, "highest_plasma_frequency_eV": 4.18, "resistivity_times_mean_free_path_along_best_axis_1e-16_ohm_m2": 15.2, "resistivity_times_mean_free_path_along_worst_axis_1e-16_ohm_m2": 15.2}, "ground_state": {"method": "r²SCAN", "program": "dft", "energy_above_hull_meV_per_atom": 37, "magnetic_order": "none"}, "notes_on_the_results": {"notes": ["The plasma frequency is 4.18 eV in the ab plane and 3.96 along c, with a root mean square of 4.11. On their own k-mesh, these sums have 0.44 states per eV and atom at the Fermi level."]}, "run_times": {"this_property": ["r²SCAN single point with band energies (9 atoms, 7×7×7 k-mesh, bands at 59 k-points): 8 s on 4 vCPUs (AMD EPYC).", "r²SCAN single point with band energies, 2 runs (9 atoms, 7×7×7 k-mesh): 9 s (bands at 150 k-points) and 12 s (bands at 320 k-points) on 16 vCPUs.", "BoltzTraP2, band interpolation and Boltzmann transport, 2 runs (9 atoms, 6 bands): 6 s (59 irreducible k-points) and 6 s (150 irreducible k-points) on 4 vCPUs (AMD EPYC).", "Together these used 6.9 vCPU-minutes."]}}